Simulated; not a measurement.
{"formula": "Sr4V2O4(Se2O5)(SeO3)4", "space_group": "Fdd2", "property": "relaxed structure and ground state", "method": {"name": "optB88-vdW", "program": "VASP 6.6.1", "in_general": "The crystal is relaxed with density functional theory in VASP, a plane-wave PAW code, using optB88-vdW, a nonlocal van der Waals functional, with spin. DFT starts from a learned potential's guess (PET-MAD or PET-OMat) where that lies near the starting structure, and from the starting structure too where the guess goes far. A few collinear magnetic orders are tried wherever a moment survives, and the relaxation keeps the starting symmetry unless such an order lowers it. All this is at 0 K, for perfectly ordered crystals, without zero-point energy, spin–orbit coupling or a Hubbard U. VASP gives the energies, forces and stresses, and our own optimiser moves the atoms and the cell, with the stress corrected for the finite cutoff."}, "structure": {"cell": {"a": 12.208, "b": 25.125, "c": 12.814}, "sites": [["Sr", "16b", 0.1095, 0.2147, 0], ["Sr", "16b", 0.1211, 0.38, 0.9805], ["V", "16b", 0.1068, 0.1311, 0.257], ["Se", "16b", 0.1003, 0.0599, 0.9626], ["Se", "16b", 0.108, 0.4523, 0.7256], ["Se", "16b", 0.1224, 0.0273, 0.5041], ["O", "8a", 0, 0, 0.4351], ["O", "16b", 0.018, 0.4258, 0.5366], ["O", "16b", 0.0311, 0.4068, 0.8], ["O", "16b", 0.0408, 0.2157, 0.5621], ["O", "16b", 0.0495, 0.0518, 0.8375], ["O", "16b", 0.0561, 0.1674, 0.1615], ["O", "16b", 0.0626, 0.0544, 0.6122], ["O", "16b", 0.0667, 0.1557, 0.401], ["O", "16b", 0.0719, 0.2207, 0.8033], ["O", "16b", 0.0782, 0.3292, 0.4574], ["O", "16b", 0.0857, 0.3703, 0.1945]], "relaxed_in": "optB88-vdW", "starting_structure": "a measured one from the Crystallography Open Database", "before_relaxation": {"space_group": "Fdd2", "cell": {"a": 12.158, "b": 25.161, "c": 12.859}, "sites": [["Sr", "16b", 0.1094, 0.2143, 0], ["Sr", "16b", 0.1212, 0.3794, 0.9769], ["V", "16b", 0.1055, 0.1305, 0.2555], ["Se", "16b", 0.098, 0.061, 0.9578], ["Se", "16b", 0.1099, 0.4502, 0.7235], ["Se", "16b", 0.1206, 0.0255, 0.5062], ["O", "8a", 0, 0, 0.4412], ["O", "16b", 0.0166, 0.4251, 0.53], ["O", "16b", 0.0352, 0.4066, 0.7971], ["O", "16b", 0.0388, 0.2139, 0.5562], ["O", "16b", 0.0476, 0.0522, 0.8357], ["O", "16b", 0.0553, 0.1654, 0.1604], ["O", "16b", 0.0653, 0.0527, 0.6126], ["O", "16b", 0.0691, 0.1548, 0.3994], ["O", "16b", 0.0763, 0.2198, 0.8026], ["O", "16b", 0.0809, 0.3288, 0.4579], ["O", "16b", 0.0894, 0.3703, 0.1901]]}}, "values": {"volume_Å3_per_atom": 14.89, "density_g_per_cm3": 4.27, "formation_energy_eV_per_atom": -1.967, "band_gap_eV": 2.62, "least_direct_gap_eV": 2.62, "magnetic_order": "none"}, "measured": ["Measured at an unlisted temperature: a = 12.158 Å, b = 25.161 Å and c = 12.859 Å (Yeon et al., Inorganic Chemistry, 2011; COD 4327890). The relaxed volume is 0.1% smaller. In the measured cell, the relaxed fractional coordinates put every atom within 0.11 Å of its measured place."], "notes_on_the_results": {"notes": ["Relaxed Sr₄V₂O₄(Se₂O₅)(SeO₃)₄: space group Fdd2, 66 atoms in the primitive cell, 14.89 Å³ per atom, 4.27 g/cm³", "Neighbours: Sr1 has 9 O at 2.47 to 3.08 Å. Sr2 has 10 O (7 at 2.56 to 2.79 and 3 at 3.23 to 3.28 Å) [1 more O at 3.41 Å]. V has 5 O (2 at 1.65, 1 at 1.93 and 2 at 2.01 Å, the nearest two 109° apart). Se1, Se2 and Se3 have 3 O at 1.69 to 1.87 Å [SeO₃ trigonal pyramid]. O1 has 2 Se at 1.87 Å (124° apart). O2 has 1 Se at 1.76 Å and 1 V at 1.93 Å (Se–O–V 131°). O3 and O8 have 1 Se at 1.76 to 1.77 Å, 1 V at 2.01 Å (Se–O–V 125 to 127°) and 1 Sr at 2.65 to 2.66 Å. O4 has 1 Se at 1.69 Å and 3 Sr (1 at 2.66, 1 at 3.23 and 1 at 3.28 Å). O5 and O11 have 1 Se at 1.72 to 1.73 Å and 3 Sr at 2.56 to 2.79 Å. O6 and O10 have 1 V at 1.65 Å and 1 Sr at 2.47 to 2.60 Å. O7 has 1 Se at 1.71 Å and 4 Sr (1 at 2.56 and 3 at 3.02 to 3.25 Å). O9 has 1 Se at 1.70 Å and 2 Sr at 2.56 and 2.57 Å. The shortest Sr–Se distance is 3.47 Å, Sr–Sr 3.86 Å and Sr–V 3.91 Å.", "DFT ends in this structure both from the starting structure and from a learned potential's guess.", "Formation energy: −1.967 eV per atom, from fcc Sr (space group Fm-3m), bcc V (space group Im-3m), trigonal Se (space group P3_121) and O₂ molecules.", "Magnetism: no moments survive from a start with parallel spins.", "Band gap (optB88-vdW): 2.62 eV, direct, at Γ. The conduction bands are as low at the zone-boundary point k = (0.5, 0.5, 0.5), to within 0.01 eV. Here k is in the reciprocal axes of the conventional cell."]}, "run_times": {"this_calculation": ["The learned potential PET-OMat, first guess at the structure, which DFT may not use (66 atoms): 19 s on 4 vCPUs (AMD EPYC).", "VASP, optB88-vdW single point, 3 runs (66 atoms): from 9.5 min (9 k-points, spin-polarised, light settings) to 19 min (32 k-points) on 32 vCPUs (AMD EPYC), summing to 39 min.", "The learned potential PET-OMat, finite-difference Hessian to precondition DFT's relaxation, 2 runs (66 atoms): 38 to 39 s each on 4 vCPUs (AMD EPYC).", "VASP, optB88-vdW relaxation, 2 runs (66 atoms, 9 k-points): 37 min (7 steps) and 38 min (8 steps) on 32 vCPUs (AMD EPYC).", "VASP, optB88-vdW single point with band energies (66 atoms, 9 k-points, bands at 69 k-points): 2.3 h on 32 vCPUs (Intel Xeon).", "Together these used 136 vCPU-hours."]}}